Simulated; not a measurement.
{"formula": "Cu2MnO5", "space_group": "P-1", "property": "relaxed structure and formation energy", "method": {"name": "r²SCAN+U (U = 1.7 eV on Mn)", "program": "dft", "known_error": "On oxides and halides with a U in our tests, it missed measured formation enthalpies by 0.03 eV per atom and volumes by 1% on average. Its competing phases and elements may have used any of our builds. Put on one zero, their energies agreed within 0.13 meV per atom in nine of ten, but about one magnetic run in fifty ended in another state."}, "notes": ["DFT took every step of the relaxation. No distortion of lower symmetry was looked for, except any that an order of spins or orbitals brings, so the crystal may be unstable against one.", "The hull is built from a list of measured and predicted phases of these elements, in the same method. Most of those were relaxed by a learned potential and then loosely by DFT, which in a few left the potential's cell as it was.", "The energies of the metals with a U, and of O₂, F₂ and Cl₂, each have a shift that is fitted to measured formation enthalpies.", "A label such as Cu1 counts that element's sites, in the structure's order.", "The formation energy is relative to fcc Cu, Mn's fitted energy and O₂'s fitted energy.", "Our list of phases has no other structure of this formula, so none was compared.", "r²SCAN binds monovalent Cu in oxides too weakly against divalent Cu and the metal, by about 0.1 eV for each Cu atom in our test against measurement. So it makes Cu₂O unstable against CuO and Cu, though the real one is stable.", "Its gap is called direct or indirect in the zone of the magnetic cell, which is twice as large as the crystal's primitive cell and folds its bands.", "r²SCAN+U can choose the wrong magnetic order, or give one to a crystal that really has none."], "caution": "Some of these results are doubtful; see the notes after them.", "structure": {"cell": {"a": 5.464, "b": 5.787, "c": 7.298, "alpha": 106.73, "beta": 98.7, "gamma": 111.32}, "sites": [["Cu", "1a", 0, 0, 0], ["Cu", "1e", 0.5, 0.5, 0], ["Cu", "2i", 0.054, 0.6689, 0.2152], ["Mn", "2i", 0.3801, 0.8069, 0.7009], ["O", "2i", 0.159, 0.3813, 0.0438], ["O", "2i", 0.2522, 0.6929, 0.4582], ["O", "2i", 0.2618, 0.0072, 0.8295], ["O", "2i", 0.2705, 0.0238, 0.2282], ["O", "2i", 0.3156, 0.5371, 0.7785]], "relaxed_in": "r²SCAN+U (U = 1.7 eV on Mn)", "before_relaxation": {"source": "a calculated one from the Open Quantum Materials Database", "space_group": "C2/m", "cell": {"a": 9.18, "b": 6.316, "c": 7.69, "beta": 120.99}, "sites": [["Cu", "4e", 0.25, 0.25, 0], ["Cu", "4i", 0.0663, 0, 0.2149], ["Mn", "4i", 0.4027, 0, 0.6809], ["O", "4i", 0.1545, 0, 0.0298], ["O", "4i", 0.2895, 0, 0.4294], ["O", "4i", 0.2946, 0, 0.7966], ["O", "8j", 0.0312, 0.2784, 0.7582]]}}, "values": {"formation_energy_eV_per_atom": -0.956, "energy_above_hull_meV_per_atom": 171, "band_gap_eV": 0.33, "gap_is_direct": false, "least_direct_gap_eV": 0.44, "density_g_per_cm3": 4.41, "volume_Å3_per_atom": 12.33, "magnetic_order": "antiferromagnetic", "kind_of_order_is_decided_in_this_method": true, "net_moment_μB_per_formula_unit": 0.0, "dimensions_of_bonding": 3, "is_polar": false, "nearest_neighbours_Å": {"Mn–O": 1.64, "Cu–O": 1.85}, "neighbours": {"Cu1": "6 O (2 at 1.96, 2 at 1.99 and 2 at 2.03 Å) [CuO₆ octahedron, angles 80 to 100°]", "Cu2": "6 O (2 at 1.85, 2 at 1.88 and 2 at 2.48 Å)", "Cu3": "5 O at 1.87 to 2.09 Å [distorted CuO₅ trigonal bipyramid]", "Mn": "4 O at 1.64 to 1.75 Å [MnO₄ tetrahedron, angles 105 to 115°]", "O1": "4 Cu at 1.85 to 2.09 Å", "O2": "1 Mn at 1.64 Å and 1 Cu at 1.87 Å (Mn–O–Cu 156°)", "O3": "1 Mn at 1.66 Å and 2 Cu at 2.03 and 2.48 Å", "O4 and O5": "1 Mn at 1.71 to 1.75 Å and 2 Cu at 1.88 to 1.99 Å"}, "shortest_distances_of_other_pairs_Å": {"Cu–Cu": 2.85, "Cu–Mn": 3.2}, "lowest_mixture_of_other_formulas": [{"formula": "Cu3O4", "space_group": "P2_1/c", "share_of_atoms": 0.583, "formation_energy_eV_per_atom": -0.753, "structure_is_by_analogy": true}, {"formula": "MnO2", "space_group": "P4_2/mnm", "share_of_atoms": 0.375, "formation_energy_eV_per_atom": -1.836, "structure_is_from": "the Materials Project"}, {"formula": "O2", "share_of_atoms": 0.042}], "energy_above_that_mixture_meV_per_atom": 171}, "notes_on_the_results": {"notes": ["The crystal's relaxation began in space group C2/m with 16 atoms in the primitive cell, and didn't keep that symmetry.", "Through their 6 O, Cu1 and Cu2 each share edges with 4 Cu, and corners with 2 Cu (Cu–O–Cu 117 to 126°) and 4 Mn. Through its 5 O, Cu3 shares edges with 3 Cu, and corners with 2 Cu (Cu–O–Cu 117 to 126°) and 3 Mn. Through its 4 O, Mn shares corners with 7 Cu.", "Started from a learned potential's guess instead, DFT relaxes the crystal into another form, which isn't clearly lower.", "Occupations of the d shells' natural orbitals, out of 1 for each spin, with U = 1.7 eV on Mn: Mn, majority 0.95, 0.93, 0.54, 0.52, 0.49 and minority 0.40, 0.38, 0.35, 0.28, 0.25.", "The electrons with a U may settle in several states, and this is the lowest that a search found in this cell.", "The crystal has moments on Cu, which has no U, and in our tests on such compounds the gap in r²SCAN+U was typically a third of HSE06's."]}, "run_times": {"relaxation_and_ground_state": ["The learned potential PET-OMat, first guess at the structure, which DFT may not use (16 atoms): 14 s on 4 vCPUs (AMD EPYC).", "r²SCAN+U single point, 18 runs: from 12 s (16 atoms, 100 k-points, light settings) to 31 s (16 atoms, 48 k-points, spin-polarised) on 4 vCPUs (AMD EPYC), summing to 6.6 min.", "r²SCAN+U single point, 153 runs (spin-polarised): from 7 s (16 atoms, 100 k-points, light settings) to 98 s (64 atoms, 56 k-points) on 16 vCPUs, summing to 54 min.", "r²SCAN+U search for the lowest filling of the orbitals, 6 runs (spin-polarised, light settings): from 21 s (32 atoms, 9 k-points) to 3.8 min (16 atoms, 16 k-points) on 4 vCPUs (AMD EPYC), summing to 6.6 min.", "r²SCAN+U relaxation, 17 runs: from 19 s (16 atoms, 84 k-points, spin-polarised, 6 steps) to 5.2 min (64 atoms, 56 k-points, spin-polarised, 11 steps) on 16 vCPUs (AMD EPYC), summing to 24 min.", "r²SCAN+U single point (16 atoms, 48 k-points, spin-polarised): 40 s on 4 vCPUs (AMD EPYC).", "r²SCAN+U single point, 16 runs (spin-polarised, light settings): from 15 s (16 atoms, 75 k-points) to 53 s (16 atoms, 100 k-points) on 16 vCPUs (AMD EPYC), summing to 8.1 min.", "r²SCAN+U single point (64 atoms, 36 k-points, spin-polarised, light settings): 6.3 min on 32 vCPUs (AMD EPYC).", "r²SCAN+U single point, with its SCF unconverged (64 atoms, 36 k-points, spin-polarised, light settings): 7.0 min on 16 vCPUs (AMD EPYC).", "r²SCAN+U single point with band energies, 3 runs (32 atoms, 112 k-points, spin-polarised): from 43 s (bands at 15 k-points) to 96 s (bands at 171 k-points) on 16 vCPUs (AMD EPYC), summing to 3.4 min.", "Together these used 30 vCPU-hours."]}}